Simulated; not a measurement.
{"formula": "Rb3SnSb3", "space_group": "Cm", "property": "optical response and colour of a metal", "method": {"name": "r²SCAN+rVV10", "program": "dft", "known_error": "In our tests on 21 metals, its reflectance near 633 nm missed the measured one by 4 percentage points in the median, but by 19 to 28 in copper, TiN and AuAl₂, and in an earlier test by 38 in VN."}, "notes": ["The spectrum is that of independent particles, without local fields or spin–orbit coupling. The free electrons' damping isn't calculated, but taken as 0.1 eV. The transitions between bands are smeared by 0.1 eV, and their lifetimes, which would smooth peaks and dips, are left out.", "A reflectance is a flat surface's at normal incidence, and the colour is that of its mirror reflection in daylight. They and ε are means over polarisations. The film is free-standing and has that mean ε, and the sunlight is AM1.5G. The sphere is far smaller than the wavelength, and a value for a range is a mean over photon energy."], "caution": "Some of these results are doubtful; see the notes after them.", "values": {"unscreened_plasma_energy_of_free_electrons_eV": null, "polarisation_of_plasmon_and_onset": "none, as they are those of the mean ε", "lowest_plasmon_eV": null, "interband_onset_eV": null, "reflectance_percent": {"450 nm": 36, "550 nm": 35, "633 nm": 33, "650 nm": 32}, "permittivity_at_633_nm": {"ε1": 12, "ε2": 5.7}, "interband_ε2": {"0.5 eV": 1.3, "0.75 eV": 0.87, "1 eV": 0.78, "1.25 eV": 1.9, "1.5 eV": 3.2, "2 eV": 5.9, "3 eV": 14, "5 eV": 5.5}, "colour_CIELAB": {"L*": 65, "a*": -1, "b*": -3, "C*": 3}, "sunlight_absorbed_by_an_opaque_piece_percent": 68, "daylight_through_a_10_nm_film_percent": 43, "width_of_hyperbolic_range_eV": 0.0, "absorption_of_a_small_sphere_in_water_um2_per_um3": {"400 to 700 nm": 8.7, "700 to 1350 nm": 1.6}, "mean_interband_ε2_from_800_to_2500_nm": 1.5}, "structure": {"cell": {"a": 18.232, "b": 4.339, "c": 7.199, "beta": 96.71}, "sites": [["Rb", "2a", 0, 0, 0], ["Rb", "2a", 0.2894, 0, 0.7418], ["Rb", "2a", 0.586, 0, 0.4981], ["Sn", "2a", 0.2065, 0, 0.2512], ["Sb", "2a", 0.3666, 0, 0.2415], ["Sb", "2a", 0.6678, 0, -0.0041], ["Sb", "2a", 0.918, 0, 0.4863]], "relaxed_in": "r²SCAN+rVV10", "starting_structure": "a calculated one, made by putting other elements into a structure from the Materials Project or the Crystallography Open Database and relaxing it with the learned potential PET-OMat"}, "ground_state": {"method": "r²SCAN+rVV10", "program": "dft", "energy_above_hull_meV_per_atom": 19, "magnetic_order": "none"}, "notes_on_the_results": {"notes": ["In this method it is a semimetal, whose few free carriers depend on how the Fermi level is smeared. Their plasma energy comes out about 0.2 eV, which is too rough to count as a value, and the plasmon gets none either.", "Up to 8 eV, the mean ε₂ of the transitions between bands has local peaks of 14 at 3.0 eV and 11 at 4.5 eV. It is already over 1 at 0.3 eV, the lowest energy that is looked at, so no onset is given. But it falls under 1 higher up. Counting only energies below 5 eV, it stays there longest from 0.64 eV, and that stretch ends at 1.10 eV.", "At 633 nm, by axis, ε is 8.0 + 1.9i at 35° from c, 11 + 7.8i at 42° from a and 16 + 7.3i along b. Depending on the polarisation, the reflectance runs from 24 to 38%, a contrast of 15 points by the unrounded values.", "The absorption of a small sphere of it in water has no strong, clear peak between 0.5 and 5 eV, but rises to 97 μm² per μm³ by 5 eV. The sphere's plasmon needs ε₁ near −3.5 and a small ε₂.", "From 2.98 eV to 4.82 eV, ε₁ is negative for one polarisation and positive for another. But to count as hyperbolic it has to be larger in size than ε₂ in both, and no such range is 0.05 eV wide. Within that stretch it comes nearest at 4.40 eV, where ε is −4.2 + 6.0i along b and 7.7 + 11i at 24° from c.", "The remaining notes are on the crystal's structure and ground state.", "The ground state's bands, in r²SCAN+rVV10, touch or overlap only slightly, and that functional can close a real gap."]}, "run_times": {"this_property": ["r²SCAN+rVV10 single point with independent-particle optics (7 atoms, 120 k-points, 117 bands, k·p interpolation between the k-points): 98 s on 4 vCPUs (Intel Xeon)."]}}